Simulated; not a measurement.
{"formula": "La6PdSe5", "space_group": "C2/m", "property": "optical response and colour of a metal", "method": {"name": "r²SCAN+rVV10", "program": "dft", "known_error": "In our tests on 21 metals, its reflectance near 633 nm missed the measured one by 4 percentage points in the median, but by 19 to 28 in copper, TiN and AuAl₂, and in an earlier test by 38 in VN."}, "notes": ["The spectrum is that of independent particles, without local fields or spin–orbit coupling. The free electrons' damping isn't calculated, but taken as 0.1 eV. The transitions between bands are smeared by 0.1 eV, and their lifetimes, which would smooth peaks and dips, are left out.", "A reflectance is a flat surface's at normal incidence, and the colour is that of its mirror reflection in daylight. They and ε are means over polarisations. The film is free-standing and has that mean ε, and the sunlight is AM1.5G. The sphere is far smaller than the wavelength, and a value for a range is a mean over photon energy. The dip is the lowest clear local minimum from 390 to 750 nm, and its place is only rough.", "r²SCAN+rVV10 misplaces the f levels of La, so the transitions from or to them are unreliable.", "The lowest plasmon is taken as the first energy at which ε₁ rises through zero with an ε₂ under 2, or under 5 if that zero is sharp. The strongest peak of energy loss can lie far higher."], "values": {"unscreened_plasma_energy_of_free_electrons_eV": 1.82, "least_unscreened_plasma_energy_over_polarisations_eV": 1.66, "polarisation_of_plasmon_and_onset": "in the direction in which the crystal conducts best", "lowest_plasmon_eV": 2.02, "interband_onset_eV": null, "width_of_clear_window_above_plasmon_eV": 0.0, "reflectance_percent": {"450 nm": 26, "550 nm": 20, "633 nm": 29, "650 nm": 37}, "permittivity_at_633_nm": {"ε1": -0.6, "ε2": 2.9}, "dip_in_reflectance": {"wavelength_nm": 580, "reflectance_percent": 16}, "interband_ε2": {"0.5 eV": 53, "0.75 eV": 46, "1 eV": 36, "1.25 eV": 16, "1.5 eV": 6.8, "2 eV": 2.8, "3 eV": 4.7, "5 eV": 8.3}, "plasmonic_quality_−ε1/ε2_at_633_nm": 0.21, "colour_CIELAB": {"L*": 52, "a*": 10, "b*": -8, "C*": 13}, "sunlight_absorbed_by_an_opaque_piece_percent": 52, "daylight_through_a_10_nm_film_percent": 69, "width_of_hyperbolic_range_eV": 0.0, "absorption_of_a_small_sphere_in_water_um2_per_um3": {"400 to 700 nm": 24, "700 to 1350 nm": 13}, "mean_interband_ε2_from_800_to_2500_nm": 30}, "structure": {"cell": {"a": 7.467, "b": 12.89, "c": 7.452, "beta": 109.54}, "sites": [["La", "4i", 0.2473, 0, 0.7499], ["La", "8j", 0.2464, 0.1651, 0.2464], ["Pd", "2a", 0, 0, 0], ["Se", "2d", 0, 0.5, 0.5], ["Se", "4g", 0, 0.3341, 0], ["Se", "4h", 0, 0.1703, 0.5]], "relaxed_in": "r²SCAN+rVV10", "starting_structure": "a calculated one from the Alexandria database"}, "ground_state": {"method": "r²SCAN+rVV10", "program": "dft", "energy_above_hull_meV_per_atom": 20, "magnetic_order": "none"}, "notes_on_the_results": {"notes": ["The free electrons' plasma energy is 1.82 eV (2.0 at 36° from c, 1.8 at 16° from a and 1.7 along b). The plasmon is given for light polarised in the direction in which the crystal conducts best. That polarisation's ε₁ first rises through zero at 0.37 eV, but with an ε₂ of 62 that is too damped to count as a plasmon. The lowest zero that is sharp, or has little loss, is the plasmon at 2.02 eV.", "Up to 8 eV, the mean ε₂ of the transitions between bands has local peaks of 5.7 at 2.8 eV and 8.7 at 5.3 eV. For light polarised in the direction in which the crystal conducts best, the ε₂ of the transitions between bands is already over 1 at 0.3 eV, the lowest energy that is looked at, so no onset is given. It is over 1 at the plasmon, so no clear window, in which it would stay under 1, opens there.", "At 633 nm, depending on the polarisation, the reflectance runs from 27 to 34%, a contrast of 7 points.", "Between 0.5 and 5 eV, a small sphere of it in water absorbs with its most prominent peak at 1.83 eV, where its cross-section for each volume is 51 μm² per μm³ and ε is −2.5 + 3.3i for the polarisation that absorbs most. The sphere's plasmon needs ε₁ near −3.5 and a small ε₂.", "From 0.51 eV to 0.87 eV, ε₁ is negative for one polarisation and positive for another, and that is the widest of several such stretches. But to count as hyperbolic it has to be larger in size than ε₂ in both, and no such range is 0.05 eV wide. Within that stretch it comes nearest at 0.78 eV, where ε is −8.9 + 51i along b and 7.7 + 45i at 17° from c."]}, "run_times": {"this_property": ["r²SCAN+rVV10 single point with independent-particle optics (12 atoms, 192 k-points, 96-point k-mesh for the optics, 252 bands, k·p interpolation between the k-points): 1.7 min on 16 vCPUs (AMD EPYC)."]}}